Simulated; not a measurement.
{"formula": "V2FePd6", "space_group": "Fmmm", "property": "orbital make-up of the electronic states", "method": {"name": "r²SCAN, with Löwdin's projections of the states", "program": "our DFT code", "known_error": "In our tests on 61 crystals, our DFT code and VASP agreed within 0.05 eV on a centre and 1 point on a share nine times in ten, but another choice of orbitals often changes a share by 10 to 60% of itself, and typically moves a centre by 0.1 eV, or by 0.3 for an early metal's d and 0.7 for a metal's p."}, "notes": ["Our DFT code projects the states on free atoms' orbitals, made orthogonal by Löwdin's method, and our own script averages over energy, so counts and shares are approximate.", "A shell's centre is the mean energy of the middle 80% of its filled states, over all its element's atoms, and its marks are the means around their 10% and 90% points. Its count includes its share of the bonds, so a formally empty shell has one too.", "Energies are from the Fermi level, and states are counted down to −12 eV, or −17 for V 3d. A shell may have gaps between its marks, so its centre is a mean and needn't be a level. Weight in a distant band can pull a mark far out, and the centre too.", "Densities of states are of both spins, and are converged to about 5%, except beside narrow peaks and in dips. Those at the Fermi level are averaged over about 0.1 eV, so beside a steep edge they take in its tail.", "The rest of the states lies in shells that aren't named, such as most elements' outer s, or in no orbital, as between the atoms. Most metals' empty p shells aren't projected on, so their neighbours' counts and shares take in part of that weight.", "The remaining notes are on the crystal's structure and ground state.", "r²SCAN puts the magnetic metals Cr, Fe and Co too low in energy beside many of their compounds, so one that has been made can seem unstable, most of all where that element is among its competing phases.", "r²SCAN can give a metal moments that are too large, or that the real one lacks, and can choose the wrong order."], "structure": {"cell": {"a": 3.869, "b": 11.497, "c": 11.654}, "sites": [["V", "8i", 0, 0, 0.34], ["Fe", "4a", 0, 0, 0], ["Pd", "8h", 0, 0.3387, 0], ["Pd", "16m", 0, 0.1583, 0.1675]], "relaxed_in": "r²SCAN", "starting_structure": "a calculated one from the Alexandria database"}, "values": {"filled_shells": {"V 3d": {"electrons_per_atom": 3.7, "centre_eV": -1.88, "lower_mark_eV": -4.6, "upper_mark_eV": -0.3}, "Fe 3d": {"electrons_per_atom": 6.5, "centre_eV": -3.49, "lower_mark_eV": -5.1, "upper_mark_eV": -0.9}, "Pd 4d": {"electrons_per_atom": 9.3, "centre_eV": -3.17, "lower_mark_eV": -5.0, "upper_mark_eV": -1.3}}, "states_at_the_fermi_level_per_eV_per_atom": 0.55, "mean_states_per_eV_per_atom_in_ranges_from_the_fermi_level": {"−1.5 to 0 eV": 1.02, "−0.3 to 0 eV": 0.86, "0 to 0.3 eV": 0.49, "0 to 1.5 eV": 0.76}, "shares_at_the_fermi_level_percent": {"Pd 4d": 40, "V 3d": 33, "Fe 3d": 11, "the rest": 17}, "states_at_the_fermi_level_per_eV_per_atom_of_its_element": {"V 3d": 0.8, "Fe 3d": 0.54, "Pd 4d": 0.33}}, "ground_state": {"method": "r²SCAN", "program": "our DFT code", "energy_above_hull_meV_per_atom": 1, "magnetic_order": "antiferromagnetic"}, "notes_on_the_results": {"notes": ["Within 1.5 eV of the Fermi level the density of states, per eV and atom and averaged over about 0.1 eV, is highest (1.51) at the lower end of that range. Within 1.5 eV of the Fermi level it is lowest (0.47) at +0.10 eV."]}, "run_times": {"this_property": ["Our DFT code, r²SCAN single point with density of states (18 atoms, 300 k-points, 1,944-point k-mesh for the density of states, spin-polarised): 2.2 min on 16 vCPUs (AMD EPYC)."]}}